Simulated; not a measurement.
{"formula": "Ti3Zn5", "space_group": "Cmmm", "property": "a calculation that gave no result", "of": {"calculation": "magnetocrystalline anisotropy", "settings": {"functional": "r2SCAN", "self-consistent": false}}, "method": {"name": "magnetocrystalline anisotropy, for the crystal as relaxed in r²SCAN", "program": "dft"}, "notes": ["The remaining notes are on the crystal's structure and ground state.", "r²SCAN can give a metal moments that are too large, or that the real one lacks, and can choose the wrong order."], "structure": {"cell": {"a": 7.886, "b": 7.815, "c": 3.917}, "sites": [["Ti", "2a", 0, 0, 0], ["Ti", "4j", 0, 0.2503, 0.5], ["Zn", "2b", 0.5, 0, 0], ["Zn", "4e", 0.25, 0.25, 0], ["Zn", "4h", 0.2486, 0, 0.5]], "relaxed_in": "r²SCAN", "starting_structure": "a calculated one from the Alexandria database"}, "ground_state": {"method": "r²SCAN", "program": "dft", "energy_above_hull_meV_per_atom": 83, "magnetic_order": "antiferromagnetic"}, "notes_on_the_results": {"notes": ["The anisotropy is not settled, since the spins' response to spin–orbit coupling could not be solved."]}, "run_times": {"this_calculation": ["r²SCAN single point with force-theorem magnetic anisotropy, stopped by an error, 2 runs (16 atoms, 192 k-points, spin-polarised): 2.8 to 4.5 min each on 16 vCPUs."]}}